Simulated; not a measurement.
{"formula": "Li3Mn2HfSe6", "space_group": "C2/m", "property": "magnetic ground state among collinear orders", "method": {"name": "r²SCAN", "program": "dft", "known_error": "On metals of V to Ni other than oxides and halides in our tests, it told rightly whether a magnet has a net moment or is an antiferromagnet in 82 of 96, made strong magnets' net moments 14% too large on average, and gave moments to 13 of 22 that have no magnetic order. Its competing phases and elements may have used any of our builds. Put on one zero, their energies agreed within 0.13 meV per atom in nine of ten, but about one magnetic run in fifty ended in another state."}, "notes": ["The moments are spins alone, and a site's is that within a sphere whose radius is about 0.4 of its atom's shortest bond.", "The values with spin–orbit coupling rest on a further run, with no atom moved and the spins started along c. All the others leave it out.", "The polarisation is averaged over about 0.1 eV.", "Without a U, r²SCAN can turn an insulating sulfide or selenide with moments into a metal, as r²SCAN did GaV₄S₈ in our tests, though most such metals had no gap in HSE06 either.", "r²SCAN can give a metal moments that are too large, or that the real one lacks, and can choose the wrong order."], "caution": "Some of these results are doubtful; see the notes after them.", "structure": {"cell": {"a": 6.565, "b": 11.408, "c": 6.744, "beta": 108.81}, "sites": [["Li", "2a", 0, 0, 0], ["Li", "4g", 0, 0.3329, 0], ["Mn", "4h", 0, 0.1666, 0.5], ["Hf", "2d", 0, 0.5, 0.5], ["Se", "4i", 0.2463, 0, 0.7387], ["Se", "8j", 0.2467, 0.3334, 0.738]], "relaxed_in": "r²SCAN", "starting_structure": "a calculated one from the Alexandria database"}, "values": {"magnetic_order": "ferromagnetic", "kind_of_order_is_decided_in_this_method": true, "net_moment_μB_per_formula_unit": 9.0, "magnetisation_T": 0.44, "site_moments_μB": {"Mn": 4.23, "Hf": 0.04}, "spin_polarisation_at_fermi_level_percent": 100, "whole_band_gap_of_the_insulating_spin_eV": 1.51, "with_spin_orbit": {"sizes_of_spin_moments_μB": {"Mn": 4.23}, "net_spin_moment_μB_per_formula_unit": 9.0}, "without_it_on_the_same_k_points": {"sizes_of_spin_moments_μB": {"Mn": 4.23}, "net_spin_moment_μB_per_formula_unit": 9.0}, "list_of_orders": [{"order": "parallel spins", "energy_meV_per_magnetic_atom": 0}, {"order": "spins opposed in none of the Mn–Mn pairs at 3.80 Å and half at 6.75 Å", "energy_meV_per_magnetic_atom": 16.0}, {"order": "spins opposed in 2/3 of the Mn–Mn pairs at 3.80 Å and 3/4 at 6.75 Å", "energy_meV_per_magnetic_atom": 21}, {"order": "spins opposed in 2/3 of the Mn–Mn pairs at 3.80 Å and half at 6.75 Å", "energy_meV_per_magnetic_atom": 24}, {"order": "spins opposed in all of the Mn–Mn pairs at 3.80 Å and half at 6.75 Å", "energy_meV_per_magnetic_atom": 70}]}, "ground_state": {"method": "r²SCAN", "program": "dft", "energy_above_hull_meV_per_atom": 19}, "notes_on_the_results": {"notes": ["By their coarse meshes of k-points, the list's energies can be several meV off.", "This is the lowest state found from 13 collinear starts. The list's distances and energies, per Mn, are from rougher runs with fewer k-points, on the structure relaxed from parallel spins. With the two compared states relaxed and with the full k-points, the best other state (spins opposed in 2/3 of the pairs at 3.80 Å and 3/4 at 6.75 Å) lies 12.1 meV per Mn higher. The list leaves out further states, from +29 up.", "The ground state's Fermi level lies about 0.4 eV below a gap of about 0.7 eV, with 1 hole between them for every 12 atoms. It is a half-metal, with its gap in the minority spin."]}}